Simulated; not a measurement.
{"material": "Rh(111) on Li-ended LiAlO₂(101) (γ-LiAlO₂ structure)", "family": "metal films on oxides and halides", "design": {"metal": "Rh(111)", "substrate": "LiAlO2(101):Li"}, "interface": "Rh(111) on Li-ended LiAlO₂(101) (γ-LiAlO₂ structure)", "metal_structure": "fcc", "model": "A clean film on a clean face, at 0 K. It is strained to a common cell with at least six of its atoms to a layer, and never to a smaller one or a multiple of that, even where the two lattices match, so it usually meets the face at many different sites. The work of adhesion is the work to part them, or twice the metal's surface energy if that is less. The contact angle follows from it by the Young–Dupré equation.", "method": "r²SCAN+rVV10 with PAW at 450 eV, in the DFT code. The learned potential PET-MAD searched for the face's reconstruction and the film's placing, and DFT relaxed the lowest that it found, with the ceramic's lower half held and the film's outer layers rigid. There is no dipole correction. Each material's crystal and surface energy, and an insulator's band edges, were calculated once beforehand, and aren't among this design's timed runs.", "check_against_measurements": {"summary": "The work of adhesion was compared with published wetting, mostly read at second hand (Harding 1970, Ogino 1973, Li 1992, Gladkikh 2015, and others). Nearly all is of liquid drops, whose works were divided by 0.78, the median ratio of the liquids' measured tensions to the calculated surface energies. On 46 pairs, changes were 0.73 J/m² off, against 0.84 for predicting none, but changes of substrate alone were no better than predicting none, and Fe, Co and Ni on silica came out about 1 J/m² too low. So the least change is supported only for a change of metal. A single contact angle, fitted to all pairs, does better, at 0.60. Pairs that reacted in the laboratory were left out, though some are allowed here, such as Ti on MgO. The angle was not scored, and the height and the barrier are unchecked. Three pairs that were found later, on Y₂O₃ and BaTiO₃, were missed by 0.4 to 0.6 J/m², and leave those figures nearly as they are. Only 16 of the listed crystals were compared, so the rest are unchecked, as are films of Sb, Bi and compounds.", "properties": {"work of adhesion": {"bar": "missed, with an error in a change of 0.73 J/m² where at most 0.45 was allowed, and 73% of signs right where 80% were needed", "least_change_taken_as_resolved": "0.8 J/m²"}}, "failed": {"a work of adhesion's change between two substrates": "an error in a change of 0.68 J/m², against a bar of 0.45 and 0.60 for predicting no change"}}, "warnings": ["This face's ending names its highest atoms, or an ionic crystal's highest cation, which needn't make up its whole outer plane."], "work_of_adhesion_J_per_m2": 0.86, "work_to_part_J_per_m2": 0.86, "work_to_part_before_sides_relax_J_per_m2": 1.15, "work_to_part_by_PET_MAD_J_per_m2": 0.62, "given_back_as_sides_relax_J_per_m2": {"film": 0.1, "ceramic": 0.19}, "contact_angle_degrees": 133, "metal_surface_energy_J_per_m2": 2.67, "ceramic_surface_energy_mean_of_both_faces_J_per_m2": 1.73, "first_layer_above_highest_ceramic_atom_angstrom": 1.89, "first_layer_to_nearest_ceramic_atom": {"Rh–O": {"least_angstrom": 2.12, "mean_angstrom": 3.09, "film_atoms": 13, "film_atoms_near_the_least": 3, "near_means_within_angstrom": 0.35}, "Rh–Al": {"least_angstrom": 3.47, "mean_angstrom": 4.13, "film_atoms": 13, "film_atoms_near_the_least": 3, "near_means_within_angstrom": 0.35}, "Rh–Li": {"least_angstrom": 2.48, "mean_angstrom": 2.91, "film_atoms": 13, "film_atoms_near_the_least": 7, "near_means_within_angstrom": 0.35}}, "in_the_top_angstrom_of_a_cell_of_the_bare_face": "2 Li and 2 O", "area_angstrom2": 83.1, "film_principal_strains": [0.065, -0.0339], "angle_as_laid_between_film_shortest_in_plane_bond_and_face_shortest_repeat_degrees": 12.7, "k_mesh": [3, 3, 1], "electron_barrier_with_HSE06_edges_eV": 3.12, "ceramic_HSE06_gap_on_its_mesh_eV": 6.59, "barrier_range_over_the_middle_atoms_eV": 0.25, "barrier_definition": "The bulk's HSE06 conduction edge, lined up on the electrostatic potential at the slab's middle atoms, less the slab's r²SCAN+rVV10 Fermi level. The range is the span of those atoms' line-ups. That span is between single sites of a thin, relaxed slab, and isn't the mean's error. In 173 test designs the innermost atoms alone moved the mean by at most about 0.25 eV.", "bulk_HSE06_and_r2SCAN_edges_seconds_on_16_CPUs": 29, "crystals": ["LiAlO₂ is indexed in P41212, with a = 5.143 Å, c = 6.233 Å, as DFT relaxed it. It started from the Crystallography Open Database's entry 4002659, which PET-MAD relaxed first."], "structure_relaxed_by_PET_MAD": {"cell_angstrom": [[-8.081, 5.143, 0.0], [-8.081, -5.143, 0.0], [0.0, 0.0, 30.834]], "elements": ["O", "O", "Al", "Al", "O", "O", "O", "O", "Al", "Al", "Al", "Al", "O", "O", "O", "O", "Al", "Al", "O", "O", "Li", "Li", "O", "O", "Li", "Li", "Li", "Li", "O", "O", "Li", "Li", "O", "O", "Al", "Al", "O", "O", "O", "O", "Al", "Al", "Al", "Al", "O", "O", "O", "O", "Al", "Al", "O", "O", "Li", "Li", "O", "O", "Li", "Li", "Li", "Li", "O", "O", "Li", "Li", "O", "O", "Al", "Al", "O", "O", "O", "O", "Al", "Al", "Al", "Al", "O", "O", "O", "O", "Al", "Al", "O", "O", "Li", "Li", "O", "O", "Li", "Li", "Li", "Li", "O", "O", "Li", "Li", "Rh", "Rh", "Rh", "Rh", "Rh", "Rh", "Rh", "Rh", "Rh", "Rh", "Rh", "Rh", "Rh", "Rh", "Rh", "Rh", "Rh", "Rh", "Rh", "Rh", "Rh", "Rh", "Rh", "Rh", "Rh", "Rh", "Rh", "Rh", "Rh", "Rh", "Rh", "Rh", "Rh", "Rh", "Rh", "Rh", "Rh", "Rh", "Rh", "Rh", "Rh", "Rh", "Rh", "Rh", "Rh", "Rh", "Rh", "Rh", "Rh", "Rh", "Rh", "Rh"], "positions_angstrom": [[-4.962, 1.299, 5.5], [-13.043, 1.299, 5.5], [-6.441, 0.74, 6.029], [-14.522, 0.74, 6.029], [-7.016, 4.312, 5.919], [-7.016, -0.831, 5.919], [-2.26, 0.896, 6.5], [-10.341, 0.896, 6.5], [-10.308, -0.763, 6.811], [-2.227, -0.763, 6.811], [-3.824, 1.706, 6.714], [-11.905, 1.706, 6.714], [-11.701, -1.706, 6.876], [-3.62, -1.706, 6.876], [-7.287, 1.692, 7.191], [-7.287, -3.451, 7.191], [-7.358, 3.442, 7.348], [-7.358, -1.701, 7.348], [-9.054, -1.447, 7.739], [-9.054, 3.696, 7.739], [-9.127, -3.544, 7.747], [-9.127, 1.598, 7.747], [-4.386, 1.087, 8.312], [-12.467, 1.087, 8.312], [-12.678, -0.965, 8.351], [-4.598, -0.965, 8.351], [-6.155, 1.641, 8.861], [-6.155, -3.502, 8.861], [-6.369, 3.68, 8.8], [-6.369, -1.463, 8.8], [-9.802, -1.612, 9.482], [-9.802, 3.531, 9.482], [-9.837, -3.651, 9.534], [-9.837, 1.491, 9.534], [-3.392, 0.911, 9.764], [-11.473, 0.911, 9.764], [-11.474, -0.849, 9.971], [-3.394, -0.849, 9.971], [-7.113, 0.866, 10.343], [-7.113, -4.277, 10.343], [-6.919, 4.253, 10.374], [-6.919, -0.89, 10.374], [-8.608, -3.472, 10.778], [-8.608, 1.671, 10.778], [-8.402, -1.718, 10.824], [-8.402, 3.424, 10.824], [-4.084, 1.718, 11.161], [-12.164, 1.718, 11.161], [-12.158, -1.671, 11.372], [-4.077, -1.671, 11.372], [-13.784, -1.077, 11.642], [-5.7, -1.067, 11.641], [-5.73, 0.969, 11.831], [-13.816, 0.961, 11.774], [-9.175, -4.066, 12.332], [-9.146, 1.1, 12.357], [-9.321, -0.976, 12.373], [-9.332, 4.17, 12.35], [-2.885, 1.602, 12.824], [-10.956, 1.599, 12.799], [-11.143, -1.497, 12.809], [-3.065, -1.493, 12.798], [-6.471, 3.548, 13.354], [-6.498, -1.607, 13.316], [-6.488, 1.52, 13.529], [-6.519, -3.622, 13.397], [-8.128, -4.252, 13.742], [-8.115, 0.904, 13.777], [-8.124, -0.855, 13.977], [-8.148, 4.273, 13.959], [-3.814, 0.85, 14.376], [-11.862, 0.858, 14.335], [-11.633, -0.905, 14.395], [-3.607, -0.916, 14.366], [-5.281, 1.698, 14.822], [-13.391, 1.646, 14.689], [-13.136, -1.692, 14.877], [-5.099, -1.73, 14.833], [-8.844, -3.457, 15.16], [-8.77, 1.695, 15.234], [-8.774, -1.699, 15.41], [-8.859, 3.476, 15.382], [-10.374, -1.028, 15.61], [-2.39, -1.079, 15.593], [-2.418, 0.894, 15.84], [-10.482, 0.929, 15.84], [-5.923, 1.125, 16.353], [-14.129, 1.039, 16.12], [-13.831, -0.678, 16.384], [-5.697, -0.649, 16.306], [-6.834, 2.52, 16.966], [-6.365, -2.598, 16.9], [-7.837, 3.999, 16.716], [-7.578, -1.278, 16.652], [-7.829, -4.439, 16.506], [-7.798, 0.551, 16.566], [-15.38, 3.989, 18.774], [-12.854, 3.127, 18.903], [-10.384, 2.377, 18.859], [-16.027, 6.68, 19.001], [-13.487, 6.029, 18.678], [-17.208, 1.937, 18.852], [-14.708, 1.104, 18.943], [-12.231, 0.416, 18.881], [-17.867, 4.746, 18.885], [-11.012, 5.101, 18.836], [-16.559, -0.845, 18.718], [-22.136, 3.592, 19.005], [-19.686, 2.773, 18.85], [-16.35, 5.107, 21.032], [-13.864, 4.414, 20.929], [-11.372, 3.605, 21.031], [-8.882, 2.852, 21.02], [-14.476, 7.12, 21.038], [-18.198, 3.152, 21.01], [-15.703, 2.411, 20.99], [-13.218, 1.618, 21.038], [-18.807, 5.986, 21.002], [-20.074, 1.194, 20.935], [-17.568, 0.399, 20.94], [-15.097, -0.366, 21.057], [-20.66, 3.987, 21.043], [-17.325, 6.398, 23.147], [-14.838, 5.607, 23.147], [-12.352, 4.816, 23.147], [-9.866, 4.024, 23.147], [-7.379, 3.233, 23.147], [-19.189, 4.42, 23.147], [-16.703, 3.629, 23.147], [-14.217, 2.838, 23.147], [-11.73, 2.046, 23.147], [-21.054, 2.442, 23.147], [-18.568, 1.651, 23.147], [-16.081, 0.86, 23.147], [-13.595, 0.068, 23.147], [-15.253, 4.024, 25.334], [-12.766, 3.233, 25.334], [-10.28, 2.442, 25.334], [-15.874, 6.793, 25.334], [-13.388, 6.002, 25.334], [-17.117, 2.046, 25.334], [-14.631, 1.255, 25.334], [-12.145, 0.464, 25.334], [-17.739, 4.815, 25.334], [-10.902, 5.211, 25.334], [-16.496, -0.723, 25.334], [-22.09, 3.629, 25.334], [-19.604, 2.838, 25.334]]}, "structure_relaxed_by_DFT": {"cell_angstrom": [[-8.081, 5.143, 0.0], [-8.081, -5.143, 0.0], [0.0, 0.0, 30.834]], "elements": ["O", "O", "Al", "Al", "O", "O", "O", "O", "Al", "Al", "Al", "Al", "O", "O", "O", "O", "Al", "Al", "O", "O", "Li", "Li", "O", "O", "Li", "Li", "Li", "Li", "O", "O", "Li", "Li", "O", "O", "Al", "Al", "O", "O", "O", "O", "Al", "Al", "Al", "Al", "O", "O", "O", "O", "Al", "Al", "O", "O", "Li", "Li", "O", "O", "Li", "Li", "Li", "Li", "O", "O", "Li", "Li", "O", "O", "Al", "Al", "O", "O", "O", "O", "Al", "Al", "Al", "Al", "O", "O", "O", "O", "Al", "Al", "O", "O", "Li", "Li", "O", "O", "Li", "Li", "Li", "Li", "O", "O", "Li", "Li", "Rh", "Rh", "Rh", "Rh", "Rh", "Rh", "Rh", "Rh", "Rh", "Rh", "Rh", "Rh", "Rh", "Rh", "Rh", "Rh", "Rh", "Rh", "Rh", "Rh", "Rh", "Rh", "Rh", "Rh", "Rh", "Rh", "Rh", "Rh", "Rh", "Rh", "Rh", "Rh", "Rh", "Rh", "Rh", "Rh", "Rh", "Rh", "Rh", "Rh", "Rh", "Rh", "Rh", "Rh", "Rh", "Rh", "Rh", "Rh", "Rh", "Rh", "Rh", "Rh"], "positions_angstrom": [[-4.962, 1.299, 5.5], [-13.043, 1.299, 5.5], [-6.441, 0.74, 6.029], [-14.522, 0.74, 6.029], [-7.016, 4.312, 5.919], [-7.016, -0.831, 5.919], [-2.26, 0.896, 6.5], [-10.341, 0.896, 6.5], [-10.308, -0.763, 6.811], [-2.227, -0.763, 6.811], [-3.824, 1.706, 6.714], [-11.905, 1.706, 6.714], [-11.701, -1.706, 6.876], [-3.62, -1.706, 6.876], [-7.287, 1.692, 7.191], [-7.287, -3.451, 7.191], [-7.358, 3.442, 7.348], [-7.358, -1.701, 7.348], [-9.054, -1.447, 7.739], [-9.054, 3.696, 7.739], [-9.127, -3.544, 7.747], [-9.127, 1.598, 7.747], [-4.386, 1.087, 8.312], [-12.467, 1.087, 8.312], [-12.678, -0.965, 8.351], [-4.598, -0.965, 8.351], [-6.155, 1.641, 8.861], [-6.155, -3.502, 8.861], [-6.369, 3.68, 8.8], [-6.369, -1.463, 8.8], [-9.802, -1.612, 9.482], [-9.802, 3.531, 9.482], [-9.837, -3.651, 9.534], [-9.837, 1.491, 9.534], [-3.392, 0.911, 9.764], [-11.473, 0.911, 9.764], [-11.474, -0.849, 9.971], [-3.394, -0.849, 9.971], [-7.113, 0.866, 10.343], [-7.113, -4.277, 10.343], [-6.919, 4.253, 10.374], [-6.919, -0.89, 10.374], [-8.608, -3.472, 10.778], [-8.608, 1.671, 10.778], [-8.402, -1.718, 10.824], [-8.402, 3.424, 10.824], [-4.084, 1.718, 11.161], [-12.164, 1.718, 11.161], [-12.158, -1.671, 11.372], [-4.077, -1.671, 11.372], [-13.784, -1.075, 11.642], [-5.7, -1.064, 11.642], [-5.727, 0.968, 11.832], [-13.814, 0.961, 11.77], [-9.182, -4.072, 12.327], [-9.149, 1.103, 12.359], [-9.323, -0.97, 12.366], [-9.34, 4.171, 12.344], [-2.891, 1.602, 12.819], [-10.961, 1.602, 12.793], [-11.138, -1.498, 12.81], [-3.068, -1.497, 12.802], [-6.47, 3.542, 13.338], [-6.497, -1.614, 13.304], [-6.486, 1.522, 13.538], [-6.522, -3.623, 13.397], [-8.131, -4.252, 13.729], [-8.115, 0.911, 13.774], [-8.117, -0.85, 13.968], [-8.146, 4.273, 13.95], [-3.823, 0.844, 14.38], [-11.861, 0.863, 14.336], [-11.624, -0.899, 14.396], [-3.616, -0.923, 14.367], [-5.277, 1.709, 14.83], [-13.394, 1.636, 14.691], [-13.133, -1.686, 14.859], [-5.109, -1.739, 14.832], [-8.853, -3.456, 15.142], [-8.755, 1.705, 15.24], [-8.776, -1.702, 15.388], [-8.868, 3.487, 15.369], [-10.361, -1.011, 15.607], [-2.396, -1.08, 15.588], [-2.428, 0.894, 15.804], [-10.493, 0.955, 15.833], [-5.916, 1.14, 16.373], [-14.13, 1.033, 16.131], [-13.895, -0.708, 16.309], [-5.745, -0.634, 16.228], [-6.933, 2.503, 16.944], [-6.292, -2.562, 16.855], [-7.852, 4.032, 16.704], [-7.572, -1.282, 16.632], [-7.847, -4.403, 16.484], [-7.822, 0.535, 16.543], [-15.391, 3.954, 18.747], [-12.84, 3.117, 18.881], [-10.386, 2.371, 18.848], [-16.037, 6.657, 18.975], [-13.492, 6.022, 18.628], [-17.221, 1.932, 18.859], [-14.692, 1.126, 18.885], [-12.222, 0.397, 18.859], [-17.87, 4.724, 18.862], [-11.011, 5.091, 18.828], [-16.56, -0.852, 18.718], [-22.134, 3.579, 18.959], [-19.684, 2.765, 18.837], [-16.335, 5.114, 21.012], [-13.856, 4.406, 20.909], [-11.369, 3.598, 21.014], [-8.872, 2.838, 21.001], [-14.473, 7.114, 21.004], [-18.196, 3.171, 21.002], [-15.701, 2.399, 20.963], [-13.223, 1.615, 21.014], [-18.808, 5.965, 20.995], [-20.067, 1.195, 20.93], [-17.57, 0.386, 20.942], [-15.095, -0.361, 21.018], [-20.679, 3.975, 21.022], [-17.324, 6.398, 23.108], [-14.838, 5.607, 23.108], [-12.352, 4.816, 23.108], [-9.865, 4.024, 23.108], [-7.379, 3.233, 23.108], [-19.189, 4.42, 23.108], [-16.703, 3.629, 23.108], [-14.216, 2.838, 23.108], [-11.73, 2.046, 23.108], [-21.054, 2.442, 23.108], [-18.568, 1.651, 23.108], [-16.081, 0.86, 23.108], [-13.595, 0.068, 23.108], [-15.252, 4.024, 25.296], [-12.766, 3.233, 25.296], [-10.28, 2.442, 25.296], [-15.874, 6.794, 25.296], [-13.388, 6.002, 25.296], [-17.117, 2.046, 25.296], [-14.631, 1.255, 25.296], [-12.145, 0.464, 25.296], [-17.739, 4.816, 25.296], [-10.901, 5.211, 25.296], [-16.496, -0.723, 25.296], [-22.09, 3.629, 25.296], [-19.604, 2.838, 25.296]]}, "run_times": ["search of a film's placings with PET-MAD (148 atoms): 93 s on 16 vCPUs (AMD EPYC).", "r²SCAN+rVV10 relaxation of a slab, 5 runs (52 to 148 atoms): 34 to 370 s each on 16 vCPUs (AMD EPYC, Intel Xeon).", "r²SCAN+rVV10 levels of a slab (148 atoms): 111 s on 16 vCPUs (AMD EPYC)."]}